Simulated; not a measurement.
{"formula": "SrTiO3", "space_group": "R-3c", "property": "point defect", "of": {"defect": "Ti on Sr's site"}, "method": {"name": "r²SCAN supercell at one k-point, searched from several starting structures in PBEsol, relaxed in VASP, given its energies by single points in our DFT code, corrected for its size, and set against HSE06's band edges", "program": "VASP 6.6.1 for the supercells' structures, with our DFT code for their energies, our DFT code for the band edges and the permittivity, and pydefect 0.10.1 for the correction", "known_error": "This sort of defect wasn't checked systematically, but donors' levels deeper than 0.1 eV were 0.4 eV from measured ones on average, and anion vacancies' 0.6 eV; formation energies were 0.5 eV off for Schottky and Frenkel pairs, nearly all in halides, and a like calculation of neutral oxygen vacancies was 0.8 eV off. All those tests but the oxygen vacancies' had VASP's energies for the supercells, and not our DFT code's. The cells weren't relaxed again in our DFT code, which would usually change the energies only slightly. A capture's relaxation and emission peak are more sensitive to that."}, "notes": ["Charges from +2 to 0 were calculated, in a supercell of 60 atoms whose images lie 9.6 Å apart. There, at one mean-value k-point, away from Γ, VASP relaxed 13 defect structures with PBEsol, and then, with r²SCAN, the best at each charge that the defect held. A relaxation stops, often at its first step in the second functional, once it is predicted to gain under 4 meV more in the first or 8 meV in the second, and that gain is counted. One that runs out of steps may have up to 50 meV left. The size correction (after Kumagai and Oba) uses a static permittivity taken as over 200. In our DFT code's perturbation theory with r²SCAN a polar vibration is imaginary, at 92i cm⁻¹, so the crystal has no static permittivity of its own, and that vibration is taken as real and very soft.", "Where Ti has a partly filled d or f shell, its levels are less sure, since r²SCAN misplaces such a shell.", "Each charge's spin was chosen at a k-point that splits degenerate levels, and in PBEsol unless another came close there, so a higher one may be the true one. Only the nearest neighbours are listed, so longer bonds may be left out. In such a compound of Ti, HSE06's gap may be too wide as well as too narrow, and the levels' depths err with it. The edges' error also passes into the formation energies of charged states, and of those with a shallow or localised carrier.", "The remaining notes are on the crystal's structure and ground state.", "The gap in r²SCAN is typically 20 to 30% too narrow, by our tests."], "caution": "Some of these results are doubtful; see the notes after them.", "structure": {"cell": {"a": 5.526, "c": 13.518}, "sites": [["Sr", "6a", 0, 0, 0.25], ["Ti", "6b", 0, 0, 0], ["O", "18e", 0.4815, 0, 0.25]], "relaxed_in": "r²SCAN", "starting_structure": "a calculated one from the Open Quantum Materials Database"}, "values": {"host_band_gap_eV": 3.4, "stable_charges": [2, 1, 0], "further_charges_may_be_stable": true, "transition_levels": [{"charges": "+2/+1", "above_valence_band_eV": 2.78, "below_conduction_band_eV": 0.62, "kind": "electron localised at the defect"}, {"charges": "+1/0", "above_valence_band_eV": null, "below_conduction_band_eV": null}], "formation_energy_with_fermi_level_at_valence_band_top_eV": {"+2": -4.69, "+1": -1.91, "0": null}, "formation_energy_with_fermi_level_in_mid_gap_eV": -1.29, "growth_for_these_energies": {"favours_the_defect": "most", "chemical_potentials_from_elements_at_0_K_eV": {"Ti": -1.4, "Sr": -2.82}, "in_equilibrium_with": ["solid Sr₂Ti₁₃O₂₂ (structure by analogy)", "solid SrTi₁₁O₂₀ from the Materials Project"]}, "opposite_growth": {"chemical_potentials_from_elements_at_0_K_eV": {"Ti": -8.86, "Sr": -5.11}, "in_equilibrium_with": ["O₂ gas at 1000 K and 1 bar", "solid Sr₄Ti₃O₁₀ from the Materials Project"], "adds_to_formation_energy_eV": 5.17}, "unpaired_electrons": {"+2": 0, "+1": 1}, "capture_of_a_carrier": {"charge_before": 1, "captures": "hole", "zero_phonon_line_eV": 2.78, "relaxation_energy_eV": 0.85, "mean_phonon_energy_meV": 66, "huang_rhys_factor": 13.0, "classical_barrier_to_nonradiative_capture_eV": 1.1, "emission_peak_if_radiative_eV": 1.93, "emission_width_at_300_K_eV": 0.6}}, "ground_state": {"method": "r²SCAN", "program": "our DFT code", "energy_above_hull_meV_per_atom": 0, "magnetic_order": "none"}, "notes_on_the_results": {"notes": ["By its imaginary polar vibration the perfect crystal would distort at 0 K, and these numbers are for the undistorted form.", "Aligned by the mean electrostatic potential, HSE06's valence-band top lies 0.70 eV below r²SCAN's, and its conduction-band bottom 0.40 eV above r²SCAN's, whose gap is 2.31 eV with the supercell's settings. Unless it is said below, a deep level stays put while those edges move, so its depth changes by that edge's shift.", "The formation energies and levels are from single points in our DFT code with r²SCAN, at the same k-point, on the structures that VASP relaxed: the perfect cell's and the defect's at charges of +2 and +1, and also as the trapped electron distorts it. The elements' energies are our DFT code's too, as the chemical potentials are. The structures, the spins, the orbitals that decide which states count, the band masses and the relaxation that follows a capture are VASP's. So are r²SCAN's own gap and band edges above, and the energy by which the perfect crystal traps a carrier, which therefore compares only roughly with the energies here. Any other structure's energy is VASP's, plus the two codes' difference at the nearest of those charges.", "At the level (+2/+1) the electron is localised on a single Ti (one with 5 O neighbours). Its energy is taken from the orbital that it fills, in the distorted cell with that orbital empty, since r²SCAN would spread it out, and moves with the conduction-band bottom from r²SCAN to HSE06. The level (+1/0) isn't given: a further electron may well be held like the one before it, but this method can't show how deeply. It isn't known whether the defect can turn negative.", "At a charge of +2, it has 6 O at 1.91 to 2.92 Å, where Sr had 12 O at 2.66 to 2.87 Å (of which 6 O are now 3.01 to 3.66 Å away), and lies 1.0 Å off the site. At a charge of +1 the defect has the localised electron. 85% of its orbital is on one Ti. The Ti's 5 bonds to O, of 1.91 to 2.03 Å, lengthen by between 0.05 and 0.17 Å.", "At a charge of +1 the defect can capture a hole from the valence-band top, which frees 2.78 eV. The atoms then move, by 1.5 amu^½ Å in mass-weighted distance, and give 0.85 eV to phonons, so the emission peaks at 1.93 eV. Of that relaxation, 0.37 eV is the correction for the cell's size, mostly for the ions' polarisation beyond it. The motion and its forces are only those within the cell. By the forces that set off that motion, the phonons' mean energy is 66 meV, and so the Huang–Rhys factor is 13. That makes the band 0.56 eV wide at half its height in the cold, and 0.60 eV at 300 K. The two states' parabolas cross 1.1 eV up, which is the classical barrier to capture without light. Any error in HSE06's gap passes into these energies. Stiff modes rule the phonons' mean energy, so the Huang–Rhys factor is a lower bound. This isn't the light of a transition within Ti's own d or f shells, which wasn't calculated. The hole is taken from its band's edge, though by this method it first traps itself in this crystal, by perhaps 0.20 eV, which would lower the zero-phonon line by as much. In our tests in GaN, this method's emission peaks were 0.15 to 0.9 eV too low.", "These further numbers aren't settled. A state at a charge of 0 isn't counted, since some of the charge is in a band. If it is counted, then by r²SCAN's own states, at +2, +1 and 0, without the trapped one, (+1/0) lies 0.30 eV inside the conduction band. A carrier in a wide orbital is counted from its band edge there, and moves with it from r²SCAN to HSE06. The energy of so spread an electron depends on the cell. At its one k-point, the perfect crystal's lowest empty level lies 0.37 eV above the conduction-band bottom.", "These numbers aren't settled, and are only for information. With the Fermi level at the valence-band top, the formation energy came out at 1.50 eV or less at a charge of 0. A bound isn't a run's energy, but that of the next charge with a weakly bound carrier added.", "O₂ is taken as no richer than at 1000 K and 1 bar, and all else is at 0 K. With the Fermi level less than 2.34 eV above the valence-band top its energy is below zero, so it would form until it had pushed the Fermi level back."]}, "run_times": {"this_property": ["Our DFT code, r²SCAN single point, 6 runs: from 6 s (10 atoms, 4×4×4 k-mesh) to 38 s (60 atoms, 1 k-point, spin-polarised, charged cell) on 4 vCPUs, summing to 1.7 min.", "Our DFT code, HSE06 single point (10 atoms, 4×4×4 k-mesh): 10 s on 16 vCPUs (AMD EPYC).", "Our DFT code, r²SCAN single point with band energies, 2 runs (10 atoms, 243 k-points): 7 s (bands at 4 k-points) and 11 s (bands at 16 k-points) on 4 vCPUs.", "Our DFT code, r²SCAN DFPT Γ-point phonons, permittivity and Born charges with their ground state (10 atoms, 5×5×5 k-mesh, further k-points of its own for the field's response): 19 s on 16 vCPUs (AMD EPYC).", "pydefect, finite-size charge corrections, 13 runs: 2 to 5 s each on 4 vCPUs, summing to 32 s.", "Its runs, timed or not, include those on the perfect crystal, and any on an element, but not those behind its hull of competing phases."]}}